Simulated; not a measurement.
{"fragment": "Cl", "formula": "Cl", "covered_by": "Co*, 16 in the cell, or 17.6 a nm²", "face": "CoAl(110)", "about": "Part of a network of reactions for the thermal atomic layer deposition of CoAl on itself. The slab was cut from the crystal at rev-vdW-DF2's lattice (a = 2.839 Å), and is 6.2 Å thick, with its lowest 50% of atoms held and Al and Co outermost. It's the face that NiAl and RhAl have lowest in rev-vdW-DF2, and its surface energy is 5% above that of CoAl's own lowest, (210), at the middle of the film's range of chemical potentials. In rev-vdW-DF2's tests of this slab with Cl, CO and an adatom, a finer k-mesh than the energies' moved an energy of adsorption by up to 0.02 eV (0.8%), a wider cell (where the site was the same) by 0.006 eV (0.3%), and more held layers by 0.04 eV (1.9%), where the percentages are of those energies' mean size. The clean slab has no moment in rev-vdW-DF2, but r²SCAN+rVV10 has a magnetic state that is 41 meV an atom lower, which isn't used.", "method": "Plane-wave PAW DFT in our DFT code. rev-vdW-DF2 made the structures and vibrations, from starts that learned potentials proposed, and r²SCAN+rVV10, optB88-vdW and RPBE are single points on those structures. optB88-vdW is close kin to rev-vdW-DF2, so their agreement shows little. RPBE has no dispersion, so it binds large fragments too weakly, to the slab and to each other. A star marks what is adsorbed. Energies are electronic, with no zero-point energy unless they say so. PET-MAD ran with D3 dispersion. The slab is Al32Co32, with its lowest 32 atoms held, in a cell of 0.91 nm² by 22.5 Å, with a dipole correction. Its k-mesh is 2×2 shifted for structures and 3×3 shifted for energies, which are extrapolated from a Gaussian smearing of 0.2 eV. Each energy had a search for lower electronic states. rev-vdW-DF2's also tested for a magnet, and the other methods have spin only where it found one. In a bond or a structure the slab's atoms are marked (s) and the layer's (l), and z is from the slab's highest atom under the layer alone. Atoms count as bonded within 1.22 times the sum of their covalent radii plus 0.1 Å, and hollows of different stacking aren't told apart. Wavenumbers are with the slab held still, so by the reduced mass the stretch of a bond to one of its atoms is too low, by up to about half where that atom is much the lighter. The layer is held still too, so the stretch of a heavy atom's bond to one of its light atoms can be several times too low. The layer serves as the surface. Its atoms stay near their places in the lowest arrangement found in which all touch the slab, and none of the slab's moves by over about 1.8 Å. Each energy is taken against that layer alone. Whatever the equation names is added to the whole layer. Whether such a layer would form, or last at a process's temperature, isn't tested here.", "the_layer_alone_in_rev-vdW-DF2": {"copies_by_their_bonds": {"Co to 2 Al and 2 Co": 16}, "contacts_of_bonding_length_between_copies": {"Co–Co": 32}}, "known_errors": ["Against 9 binding energies of H, O and small molecules on Ru, Rh and Ir, derived from measurements, the mean absolute error was 0.33 eV (29% of the mean size) in rev-vdW-DF2, 0.49 (43%) in r²SCAN+rVV10, 0.33 (29%) in optB88-vdW and 0.29 (25%) in RPBE. In rev-vdW-DF2, all of them were too strong. RPBE's error is mostly that of NH₃ and two alkanes, which it binds too weakly or not at all. In rev-vdW-DF2, 7 differences between them of over 0.2 eV (0.61 on average) were 25% off, and 100% had the right sign. So rev-vdW-DF2 missed our pass mark (0.2 eV and 25%, with differences under 50% off and 85% right in sign). Trends between faces are barely tested. No measured case had a halogen, a precursor or a large ligand, or was on Mo or a compound.", "That check is of clean faces. Among spectators only two values were checked, water's binding among O on Ru and CO's barrier to burning among O on Rh (with 0.44 of a layer, against the measured 0.5), and the mean absolute error was 0.18 eV (20% of the mean size) in rev-vdW-DF2, 0.33 (37%) in r²SCAN+rVV10, 0.18 (21%) in optB88-vdW and 0.27 (30%) in RPBE. These are too few for a pass.", "A lower arrangement may exist. A fragment that is no step's reactant has seldom had such a start.", "Of 161 random states and tops on covered faces, a search twice as long from another seed found one lower by over 0.1 eV for 29 (18%), by 1.12 eV at most, and only a higher one for 25. It found one for 1 of the 2 that had none.", "In 14 random cases with no spin in the narrower cells, VASP's r²SCAN+rVV10 gave the saddles' heights over their two ends within 0.008 eV of this program's on average (1.0% of their mean size), and 0.04 eV at worst."], "search": "The learned potential PET-MAD relaxed 32 starts. Another learned potential relaxed the lowest again, with more starts. DFT relaxed 5 of the proposed structures.", "reaction": "Cl(g) → Cl*", "its_energy_eV": {"covered": {"rev-vdW-DF2": -4.06, "r²SCAN+rVV10": -4.45, "optB88-vdW": -4.01, "RPBE": -3.39, "range": "1.06 eV, 27% of their mean size (0.44 eV without RPBE)", "signs": "agree"}, "clean": {"rev-vdW-DF2": -3.82, "r²SCAN+rVV10": -3.99, "optB88-vdW": -3.75, "RPBE": -3.24}}, "rise_from_the_clean_face_eV": {"rev-vdW-DF2": -0.25, "optB88-vdW": -0.26, "RPBE": -0.15, "range": "0.11 eV, 50% of their mean size (0.01 eV without RPBE)", "signs": "agree"}, "in_rev-vdW-DF2": {"bonded": "Cl to 3 Co", "bonded_on_the_clean_face": "Cl to 1 Al and 2 Co", "bonds_to_the_slab_Å": {"Cl1–Co(l)": [2.27, 2.32, 2.32]}, "bader_charge_e": -0.51, "work_function_eV": {"the_layer_alone": 5.24, "with_it": 5.16}, "moment_of_the_cell_μB": {"the_layer_alone": 33.8, "with_it": 33.23}, "wavenumbers_cm-1": "139 146 234", "structure_Å": "Cl1 0.00 0.00 3.68; Co(l) 0.30 1.56 1.98; Co(l) 1.24 -0.88 1.99; Co(l) -1.37 -0.80 1.98"}, "doubts": ["Some of these results are doubtful; see the notes after them."], "notes_on_the_results": {"doubts": ["Cl* has a moment, but r²SCAN+rVV10 would make the whole slab a magnet. So that method ran without spin, and its energy includes rev-vdW-DF2's change with spin, of -4.87 eV.", "Cl* has a moment in RPBE that differs from rev-vdW-DF2's by over 2 μB, so that energy may include the slab's own magnetism.", "The layer alone has a moment, but r²SCAN+rVV10 would make the whole slab a magnet. So that method ran without spin, and its energy includes rev-vdW-DF2's change with spin, of -5.00 eV.", "The layer alone has a moment in RPBE that differs from rev-vdW-DF2's by over 2 μB, so that energy may include the slab's own magnetism."]}, "run_times": ["a search for a fragment's layers with the learned potential PET-MAD (85 atoms): 2,120 s on 16 vCPUs (AMD EPYC).", "anneals by molecular dynamics, and relaxations with a learned potential, and not DFT (80 atoms): 112 s on one shared H100.", "relaxations with a learned potential, and not DFT, 2 runs (80 to 81 atoms): 1 to 2 s each on one shared H100.", "rev-vdW-DF2 relaxation of a slab in our DFT code, 9 runs (80 to 81 atoms): 115 to 412 s each on 16 vCPUs (AMD EPYC, Intel Xeon).", "rev-vdW-DF2 single point on a slab in our DFT code, with a search for lower electronic states, 5 runs (80 to 81 atoms): 41 to 591 s each on 16 vCPUs (AMD EPYC, Intel Xeon).", "a search for a fragment's poses with the learned potential PET-MAD (81 atoms): 158 s on 16 vCPUs (Intel Xeon).", "r²SCAN+rVV10 single point on a slab in our DFT code, with a search for lower electronic states, 2 runs (80 to 81 atoms): 157 to 175 s each on 16 vCPUs (AMD EPYC, Intel Xeon).", "optB88-vdW single point on a slab in our DFT code, with a search for lower electronic states, 2 runs (80 to 81 atoms): 239 to 261 s each on 16 vCPUs (AMD EPYC).", "RPBE single point on a slab in our DFT code, with a search for lower electronic states, 2 runs (80 to 81 atoms): 155 to 167 s each on 16 vCPUs (AMD EPYC).", "rev-vdW-DF2 force constants of an adsorbate by finite differences in our DFT code (81 atoms): 184 s on 16 vCPUs (Intel Xeon)."]}